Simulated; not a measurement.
{"material": "amorphous SiO₂/largely crystalline HfO₂ with an oxide layer of 75% Ag and 25% Mg", "family": "dipole layers between amorphous silica and largely crystalline hafnia", "design": {"dopant": "Mg", "codopant": "Ag", "share": 75}, "added_cations_1e14_per_cm2": {"Ag": 5.44, "Mg": 1.81}, "method": "Learned potentials made this structure. NEP89 quenched the two films, and PET-MAD relaxed them, and then, with every mass set to 25 u, melted the middle of the stack at 5000 K, held it at 3200 K for 4.5 ps, cooled it to 1400 K in 9 ps and then to 100 K, and relaxed it. r²SCAN at 500 eV (PAW, Γ point, dipole correction) then relaxed it for up to 12 steps, towards 0.12 eV/Å. Atoms tagged 0 stayed where the potentials put them, and those tagged 2 moved as one body. The undoped stacks' and crystalline oxides' values were calculated beforehand in the DFT code, with the same PAW files. A threshold shift is the vacuum step of a blank, which is the same stack with a layer of HfO₂, less this stack's.", "check_against_measurements": "This method missed its check: for six elements, differences between mean shifts were 0.32 V off, where 0.25 was allowed and predicting no change gives 0.44. That supports a large change's direction, and not its size. The other quantities are unchecked. No measured shift was compared for Ag.", "limits": "There is no silicon channel, gate metal or fixed charge, and the layer was put at the interface by hand. The potentials have no explicit long-range electrostatics. PET-MAD's energies favour large dipoles more than r²SCAN's do, so it probably exaggerates differences between layers. The slab's free faces can set its gap. The melt's height is fixed by an assumed volume for each oxide, which the added thickness mostly repeats.", "note": "This is one small glass. Its step scatters from glass to glass by 0.6 to 1.2 V, depending on the layer, so only the mean of many is a prediction. A state's shares are as the DFT code divides it among the atoms, and another division would give other shares.", "zero_of_the_shifts": "The blank only adds HfO₂ to HfO₂, which should shift nothing, yet its vacuum step lies 0.26 ± 0.05 V from that of the stack with no layer, for an unknown cause. So the zero of these shifts is unsure by about that much, and those from the blank were mostly more negative than the measured ones.", "threshold_shift_of_all_cells_V": {"mean": -0.831, "standard_error": 0.078, "cells": 123, "mean_from_the_stack_with_no_layer": -0.569}, "r2SCAN": {"vacuum_step_hafnia_less_silica_eV": 0.228, "slab_gap_eV": 2.345, "highest_filled_state_shares": {"O": 0.52, "Si": 0.01, "Hf": 0.03, "Ag": 0.45, "Mg": 0.0}, "lowest_empty_state_shares": {"O": 0.49, "Si": 0.1, "Hf": 0.0, "Ag": 0.41, "Mg": 0.01}, "threshold_shift_V": -1.112, "largest_force_left_eV_per_angstrom": 0.054, "dopants": {"Ag": {"effective_coordination_number": 3.62, "oxygen_bond_angstrom": 2.345, "share_of_its_oxygens_on_Si": 0.59, "share_of_its_oxygens_on_Hf": 0.45}, "Mg": {"effective_coordination_number": 3.72, "oxygen_bond_angstrom": 1.972, "share_of_its_oxygens_on_Si": 0.88, "share_of_its_oxygens_on_Hf": 0.12}}, "Si_O_Si_bridges": 44, "oxygens_on_one_Si": 8, "O_O_bonds": 0}, "structure_from_the_learned_potentials": {"cell_angstrom": [10.5, 10.5, 28.0], "elements": "O Si O O O O Si O O O Si O O Si O O Si Si Si O O Si O O O Si Si O Si O O O Si O O Si Si O O Si O Si O Si O O O O Si Si O O Si O O Si O O Si O O O O O O O Si O O O Si O O O Hf O O O O O Hf O O Hf O O Hf O O O Hf O O O Hf O O O Hf O Hf O O O O O O O O O O O Hf O O Hf Hf Hf O O Hf O O Hf Hf Hf Hf Hf Hf Hf O O O Hf Hf Hf O O O O O O Hf O O O Ag Ag Ag Mg O Ag Ag O Mg Ag O", "tags": "0100100010110011011101001011001101001001100010000001001000010111011011111122122211121122122121122121112221121222221121222221212221111111211112121111111111111", "positions_angstrom": [[7.891, 5.193, 6.152], [9.33, 1.877, 10.356], [6.822, 0.282, 7.881], [1.609, 0.13, 7.832], [1.987, 1.294, 10.016], [0.536, 1.276, 5.71], [8.693, 3.921, 6.816], [8.406, 7.182, 7.853], [3.649, 8.959, 11.617], [0.491, 7.145, 7.745], [8.75, 4.72, 9.913], [7.841, 1.75, 9.676], [2.058, 3.404, 5.202], [9.74, 7.282, 8.791], [9.675, 6.076, 9.918], [7.111, 8.949, 9.708], [4.563, 2.6, 8.09], [2.682, 7.932, 10.816], [4.491, 5.518, 13.424], [7.258, 5.02, 10.406], [5.439, 8.671, 7.585], [1.635, 6.866, 13.244], [3.94, 5.146, 5.063], [1.858, 6.798, 5.472], [2.903, 6.317, 10.348], [4.308, 0.776, 5.761], [5.983, 5.938, 10.819], [1.357, 7.86, 11.797], [6.03, 9.64, 8.735], [7.02, 7.79, 5.678], [6.075, 9.862, 11.962], [4.015, 1.102, 11.716], [7.302, 1.797, 8.147], [9.98, 8.663, 9.554], [4.41, 7.724, 5.317], [0.564, 7.515, 6.149], [7.116, 8.728, 11.349], [9.622, 7.086, 5.521], [4.414, 2.258, 5.013], [3.11, 2.152, 10.841], [9.782, 0.847, 11.431], [1.221, 1.483, 8.634], [6.127, 2.892, 8.188], [3.434, 6.524, 5.799], [5.057, 5.199, 11.9], [3.928, 3.719, 7.136], [5.436, 10.142, 5.404], [4.317, 1.161, 7.353], [8.194, 6.815, 6.272], [3.628, 3.622, 5.547], [8.135, 2.38, 6.863], [3.291, 6.689, 13.294], [0.884, 2.815, 6.131], [3.536, 6.479, 7.409], [10.144, 1.588, 8.926], [1.424, 10.497, 6.21], [8.848, 4.271, 8.376], [2.868, 0.084, 5.473], [5.616, 8.594, 5.968], [9.442, 3.493, 10.749], [0.703, 9.109, 5.891], [6.464, 7.275, 11.559], [2.355, 3.138, 11.795], [4.912, 10.309, 9.668], [10.112, 3.799, 6.042], [3.981, 2.767, 9.588], [3.735, 6.81, 8.964], [1.507, 2.741, 7.647], [5.238, 6.367, 9.408], [8.498, 8.846, 12.067], [4.646, 10.194, 11.277], [3.079, 8.321, 9.24], [6.43, 5.951, 19.391], [9.95, 10.303, 14.666], [10.082, 0.64, 21.458], [8.334, 10.024, 21.171], [8.266, 8.798, 16.972], [6.582, 9.702, 22.983], [8.333, 7.3, 20.979], [8.33, 2.05, 20.971], [10.48, 1.15, 15.989], [1.147, 7.782, 14.469], [1.313, 1.704, 17.614], [4.831, 8.554, 22.56], [1.175, 4.846, 17.787], [1.009, 5.415, 13.137], [1.331, 8.556, 22.564], [1.33, 4.778, 21.173], [3.736, 4.713, 16.55], [4.831, 10.025, 21.168], [8.331, 3.301, 22.557], [5.382, 1.293, 16.814], [8.332, 4.775, 21.171], [1.169, 2.738, 15.244], [8.138, 5.165, 18.594], [3.082, 2.009, 22.927], [3.086, 7.26, 22.936], [5.663, 6.141, 14.361], [6.581, 5.889, 21.462], [10.075, 0.496, 19.353], [6.713, 10.176, 16.908], [0.406, 7.347, 17.1], [4.829, 4.777, 21.172], [6.578, 7.261, 22.931], [6.58, 2.009, 22.925], [3.25, 6.058, 19.309], [2.42, 8.547, 18.665], [4.828, 7.302, 20.976], [3.248, 0.614, 19.307], [4.829, 2.051, 20.971], [10.078, 2.008, 22.93], [1.331, 10.026, 21.171], [3.081, 0.64, 21.456], [1.328, 7.304, 20.981], [8.598, 7.406, 14.747], [8.55, 1.728, 18.816], [8.333, 8.554, 22.562], [2.172, 3.469, 16.999], [3.08, 9.702, 22.984], [1.328, 2.053, 20.974], [4.83, 3.301, 22.557], [10.083, 9.7, 22.987], [10.079, 7.258, 22.939], [1.202, 6.606, 18.668], [10.081, 5.891, 21.465], [1.451, 10.465, 18.646], [1.33, 3.304, 22.559], [6.583, 0.638, 21.456], [3.08, 5.892, 21.464], [10.061, 8.433, 15.663], [5.528, 9.389, 18.268], [7.566, 5.751, 16.866], [6.762, 0.878, 19.257], [4.775, 4.954, 18.27], [4.353, 7.999, 18.932], [4.939, 1.801, 18.721], [6.58, 4.45, 22.985], [4.897, 6.914, 17.383], [6.132, 9.077, 15.411], [9.126, 3.49, 18.419], [3.834, 4.15, 13.963], [10.08, 4.449, 22.987], [6.869, 7.139, 15.6], [3.079, 4.45, 22.987], [9.863, 6.077, 19.36], [0.666, 9.952, 16.848], [8.424, 8.282, 19.021], [7.802, 9.833, 14.025], [2.937, 6.82, 15.93], [1.922, 3.721, 13.588], [6.201, 3.499, 18.514], [4.786, 2.79, 15.368], [9.204, 10.041, 7.969], [8.588, 1.123, 16.875], [10.138, 9.431, 11.366], [1.172, 4.798, 10.801], [3.56, 3.255, 18.56]]}, "structure_after_r2SCAN": {"cell_angstrom": [10.5, 10.5, 28.0], "elements": "O Si O O O O Si O O O Si O O Si O O Si Si Si O O Si O O O Si Si O Si O O O Si O O Si Si O O Si O Si O Si O O O O Si Si O O Si O O Si O O Si O O O O O O O Si O O O Si O O O Hf O O O O O Hf O O Hf O O Hf O O O Hf O O O Hf O O O Hf O Hf O O O O O O O O O O O Hf O O Hf Hf Hf O O Hf O O Hf Hf Hf Hf Hf Hf Hf O O O Hf Hf Hf O O O O O O Hf O O O Ag Ag Ag Mg O Ag Ag O Mg Ag O", "tags": "0100100010110011011101001011001101001001100010000001001000010111011011111122122211121122122121122121112221121222221121222221212221111111211112121111111111111", "positions_angstrom": [[7.891, 5.193, 6.152], [9.334, 1.896, 10.349], [6.822, 0.282, 7.881], [1.609, 0.13, 7.832], [1.988, 1.294, 10.013], [0.536, 1.276, 5.71], [8.693, 3.921, 6.816], [8.406, 7.182, 7.853], [3.655, 8.996, 11.588], [0.491, 7.145, 7.745], [8.741, 4.732, 9.911], [7.845, 1.751, 9.671], [2.058, 3.404, 5.202], [9.74, 7.282, 8.791], [9.684, 6.074, 9.91], [7.116, 8.965, 9.704], [4.563, 2.6, 8.09], [2.691, 7.971, 10.788], [4.429, 5.658, 13.372], [7.247, 5.048, 10.383], [5.439, 8.671, 7.585], [1.556, 6.975, 13.165], [3.94, 5.146, 5.063], [1.858, 6.798, 5.472], [2.904, 6.359, 10.311], [4.308, 0.776, 5.761], [5.997, 6.0, 10.81], [1.322, 7.956, 11.696], [6.03, 9.64, 8.735], [7.02, 7.79, 5.678], [6.08, 9.903, 11.944], [4.016, 1.139, 11.701], [7.302, 1.797, 8.147], [9.966, 8.669, 9.54], [4.41, 7.724, 5.317], [0.564, 7.515, 6.149], [7.144, 8.776, 11.352], [9.622, 7.086, 5.521], [4.414, 2.258, 5.013], [3.095, 2.178, 10.834], [9.812, 0.867, 11.41], [1.221, 1.483, 8.634], [6.127, 2.892, 8.188], [3.434, 6.524, 5.799], [5.037, 5.288, 11.87], [3.928, 3.719, 7.136], [5.436, 10.142, 5.404], [4.317, 1.161, 7.353], [8.194, 6.815, 6.272], [3.628, 3.622, 5.547], [8.135, 2.38, 6.863], [3.211, 6.8, 13.167], [0.884, 2.815, 6.131], [3.536, 6.479, 7.409], [10.146, 1.616, 8.916], [1.424, 10.497, 6.21], [8.848, 4.271, 8.376], [2.868, 0.084, 5.473], [5.616, 8.594, 5.968], [9.419, 3.506, 10.751], [0.703, 9.109, 5.891], [6.518, 7.313, 11.559], [2.321, 3.177, 11.76], [4.914, 10.332, 9.654], [10.112, 3.799, 6.042], [3.97, 2.778, 9.578], [3.752, 6.861, 8.947], [1.507, 2.741, 7.647], [5.259, 6.447, 9.399], [8.521, 8.934, 12.058], [4.65, 10.231, 11.264], [3.09, 8.364, 9.21], [6.304, 6.242, 19.298], [9.897, 10.522, 14.588], [9.981, 0.92, 21.373], [8.233, 10.304, 21.086], [8.23, 9.038, 16.882], [6.481, 9.982, 22.898], [8.232, 7.581, 20.894], [8.229, 2.331, 20.887], [10.394, 1.374, 15.932], [1.04, 7.935, 14.336], [1.215, 1.94, 17.539], [4.73, 8.835, 22.475], [1.081, 5.1, 17.726], [0.938, 5.522, 13.034], [1.23, 8.836, 22.479], [1.229, 5.058, 21.089], [3.624, 4.929, 16.442], [4.73, 10.305, 21.083], [8.23, 3.582, 22.473], [5.284, 1.488, 16.765], [8.231, 5.056, 21.086], [1.09, 2.95, 15.178], [8.034, 5.455, 18.533], [2.982, 2.289, 22.842], [2.985, 7.541, 22.851], [5.569, 6.335, 14.298], [6.48, 6.17, 21.377], [9.968, 0.779, 19.268], [6.668, 10.42, 16.863], [0.385, 7.576, 16.986], [4.728, 5.057, 21.087], [6.477, 7.542, 22.846], [6.479, 2.29, 22.84], [3.175, 6.316, 19.214], [2.358, 8.807, 18.591], [4.726, 7.582, 20.891], [3.159, 0.877, 19.215], [4.728, 2.331, 20.886], [9.977, 2.288, 22.845], [1.23, 10.306, 21.086], [2.98, 0.92, 21.371], [1.227, 7.584, 20.896], [8.495, 7.639, 14.677], [8.44, 2.013, 18.747], [8.232, 8.834, 22.477], [2.065, 3.719, 16.94], [2.979, 9.982, 22.899], [1.227, 2.333, 20.889], [4.729, 3.582, 22.472], [9.982, 9.981, 22.902], [9.978, 7.539, 22.855], [1.125, 6.861, 18.593], [9.98, 6.172, 21.38], [1.355, 10.715, 18.586], [1.228, 3.584, 22.475], [6.482, 0.919, 21.371], [2.979, 6.172, 21.379], [9.974, 8.651, 15.589], [5.551, 9.556, 18.23], [7.477, 6.029, 16.804], [6.652, 1.156, 19.184], [4.676, 5.204, 18.148], [4.29, 8.228, 18.842], [4.834, 2.072, 18.657], [6.479, 4.73, 22.9], [4.799, 7.159, 17.246], [6.087, 9.345, 15.339], [9.006, 3.774, 18.343], [3.769, 4.286, 13.885], [9.98, 4.729, 22.902], [6.768, 7.386, 15.523], [2.978, 4.73, 22.902], [9.772, 6.368, 19.27], [0.564, 10.18, 16.794], [8.378, 8.588, 18.948], [7.751, 10.204, 13.944], [2.823, 7.13, 15.903], [1.863, 3.842, 13.541], [6.101, 3.766, 18.418], [4.701, 2.924, 15.281], [9.192, 10.062, 8.009], [8.493, 1.359, 16.816], [10.182, 9.446, 11.369], [1.185, 4.837, 10.741], [3.461, 3.525, 18.485]]}, "run_times": ["melt and quench of 2 cells with the learned potential PET-MAD, 64 runs (157 atoms): 2,581 to 6,597 s each on 4 vCPUs (AMD EPYC, Intel Xeon).", "r²SCAN relaxation, 125 runs (157 atoms): 120 to 1,118 s each on 16 vCPUs (AMD EPYC, Intel Xeon).", "HSE06 single point, 4 runs (157 atoms): 373 to 488 s each on 16 vCPUs (AMD EPYC)."]}